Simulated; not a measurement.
{"formula": "As2Se3", "space_group": "Pnma", "property": "point defect", "of": {"defect": "Br on Se's site", "site": ["Se", "4c", 0.3675, 0.25, 0.5557]}, "method": {"name": "r²SCAN+rVV10 supercell at one k-point, searched from several starting structures in PBEsol, corrected for its size, and set against HSE06's band edges", "program": "VASP 6.6.1, with our DFT code for the band edges and the permittivity, and pydefect 0.10.1 for the correction", "known_error": "Twenty donors' levels were 0.15 eV from measured ones on average, but the seven deeper than 0.1 eV were 0.4 off and the worst 1.4; formation energies were 0.5 eV off for Schottky and Frenkel pairs, nearly all in halides, and a like calculation of neutral oxygen vacancies was 0.8 eV off."}, "notes": ["Only the nearest neighbours are listed, so longer bonds may be left out."], "caution": "Some of these results are doubtful; see the notes after them.", "values": {"host_band_gap_eV": 1.28, "stable_charges": [1, -1], "transition_levels": [{"charges": "+1/-1", "above_valence_band_eV": 1.09, "below_conduction_band_eV": 0.19}], "formation_energy_with_fermi_level_at_valence_band_top_eV": {"+1": -0.07, "-1": 2.11}, "formation_energy_with_fermi_level_in_mid_gap_eV": 0.57, "growth_for_these_energies": {"favours_the_defect": "most", "chemical_potentials_from_elements_at_0_K_eV": {"Br": -1.08, "Se": -0.08}, "in_equilibrium_with": ["Br₂ gas at 1000 K and 1 bar", "solid As₄Se₄ from the Materials Project"]}}, "structure": {"cell": {"a": 11.735, "b": 3.711, "c": 11.447}, "sites": [["As", "4c", 0.0521, 0.25, 0.1738], ["As", "4c", 0.3696, 0.25, 0.9599], ["Se", "4c", 0.0564, 0.25, 0.6239], ["Se", "4c", 0.2081, 0.25, 0.313], ["Se", "4c", 0.3675, 0.25, 0.5557]], "relaxed_in": "r²SCAN+rVV10", "starting_structure": "a calculated one from the Open Quantum Materials Database"}, "ground_state": {"method": "r²SCAN+rVV10", "program": "our DFT code", "energy_above_hull_meV_per_atom": 34, "magnetic_order": "none"}, "notes_on_the_results": {"notes": ["The perfect crystal gains by a distortion that a defect or a carrier set off in another calculation, so it is probably unstable at 0 K, and these numbers are for the undistorted form.", "Charges from +1 to −1 were calculated, in a supercell of 60 atoms whose images lie 11.1 Å apart. There, at one mean-value k-point, away from Γ, VASP relaxed ten defect structures with PBEsol, and then, with r²SCAN+rVV10, the best at each charge that the defect held. A relaxation stops, often at its first step in the second functional, once it is predicted to gain under 4 meV more in the first or 8 meV in the second, and that gain is counted. One that runs out of steps may have up to 50 meV left. The size correction (after Kumagai and Oba) uses a static permittivity of 10 to over 200 by axis. Of three sites it is on the one that is lowest at a charge of +1, by 0.17 and 0.30 eV in PBEsol. Its other charges were started only there, and on another site its levels may differ.", "Aligned by the mean electrostatic potential, HSE06's valence-band top lies 0.16 eV below r²SCAN+rVV10's, and its conduction-band bottom 0.23 eV above r²SCAN+rVV10's, whose gap is 0.89 eV with the supercell's settings. Unless it is said below, a deep level stays put while those edges move, so its depth changes by that edge's shift.", "The level (+1/−1) takes more than one electron at once (negative U), and there the charge 0 lies 0.19 eV higher by a hydrogen-like estimate.", "At a charge of +1, it has 3 As at 2.82 to 3.38 Å and 1 Se at 3.33 Å, where Se had 3 As at 2.48 to 3.40 Å and 1 Se at 3.35 Å. At a charge of −1, it has 1 As at 2.47 Å, where Se had 2 As at 2.48 Å (of which 1 As is now 3.22 Å away), and one As atom has moved 0.8 Å away from the defect's site.", "Br₂ is taken as no richer than at 1000 K and 1 bar, and all else is at 0 K. With the Fermi level less than 0.07 eV above the valence-band top its energy is below zero, so it would form until it had pushed the Fermi level back.", "The remaining notes are on the crystal's structure and ground state.", "The crystal lies 34 meV per atom above another structure of this formula, a measured one (COD 9011471) in space group P2_1/c, whose strongest bonds, judged by their lengths, form layers.", "At its size, the gap in r²SCAN+rVV10 is typically 20 to 40% too narrow, by our tests, and can be under half the real one."]}, "run_times": {"this_property": ["Our DFT code, r²SCAN single point, 2 runs (20 atoms): 15 s (16 k-points) and 38 s (90 k-points) on 4 vCPUs (AMD EPYC).", "Our DFT code, r²SCAN single point with band energies, 3 runs (20 atoms, 48 k-points): from 15 s (bands at 15 k-points) to 61 s (bands at 89 k-points) on 16 vCPUs, summing to 93 s.", "Our DFT code, r²SCAN single point with band energies (20 atoms, 48 k-points, bands at 4 k-points): 29 s on 4 vCPUs (AMD EPYC).", "Our DFT code, HSE06 single point with band energies (20 atoms, 32 k-points, bands at 4 k-points): 4.0 min on 32 vCPUs (AMD EPYC).", "Our DFT code, r²SCAN DFPT Γ-point phonons, permittivity and Born charges with their ground state (20 atoms, 48 k-points, 400-point k-mesh for the field's response in a reduced basis): 48 min on 16 vCPUs (AMD EPYC).", "Our DFT code, r²SCAN DFPT permittivity and Born charges with their ground state (20 atoms, 180 k-points, further k-points of its own for the field's response): 6.8 min on 16 vCPUs (AMD EPYC).", "Our DFT code, r²SCAN DFPT Γ-point phonons with their ground state (20 atoms, 180 k-points): 4.2 min on 16 vCPUs (AMD EPYC).", "pydefect, finite-size charge corrections, 9 runs: 2 s each on 4 vCPUs (Intel Xeon), summing to 18 s.", "Its runs, timed or not, include those on the perfect crystal, and any on an element, but not those behind its hull of competing phases."]}}